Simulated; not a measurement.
{"formula": "Ba2BiTcO6", "space_group": "I4/m", "property": "band gap", "method": {"name": "HSE06, without phonons or spin–orbit coupling", "program": "dft", "known_error": "In our one test on a magnet of a 4d or 5d metal HSE06's gap was about 2 eV wider than the measured one, and in 44 magnetic insulators of 3d metals it missed by 0.7 eV on average."}, "notes": ["Whether the gap is direct is judged in the zone of the magnetic cell, which is twice as large as the crystal's primitive cell and folds its bands.", "Spin–orbit coupling, which is left out, may change this gap.", "The remaining notes are on the crystal's structure and ground state.", "r²SCAN can choose the wrong magnetic order, or give one to a crystal that really has none."], "caution": "Some of these results are doubtful; see the notes after them.", "structure": {"cell": {"a": 5.942, "c": 8.677}, "sites": [["Ba", "4d", 0, 0.5, 0.25], ["Bi", "2a", 0, 0, 0], ["Tc", "2b", 0, 0, 0.5], ["O", "4e", 0, 0, 0.2657], ["O", "8h", 0.2294, 0.3163, 0]], "relaxed_in": "r²SCAN", "starting_structure": "a calculated one, made by putting other elements into a structure from the Materials Project or the Crystallography Open Database and relaxing it with the learned potential PET-OMat"}, "values": {"band_gap_eV": 1.2, "gap_type": "direct", "least_direct_gap_eV": 1.2, "band_gap_with_spin_orbit_eV": null}, "ground_state": {"method": "r²SCAN", "program": "dft", "energy_above_hull_meV_per_atom": 49, "band_gap_eV": 0.19, "band_gap_with_spin_orbit_eV": 0.15, "magnetic_order": "antiferromagnetic", "kind_of_order_is_decided_in_this_method": false}, "notes_on_the_results": {"notes": ["HSE06 can hold up moments and open a false gap in a compound of a 4d or 5d metal that is really a metal, as many ruthenates and molybdates are.", "HSE06 with spin–orbit coupling isn't set up here for magnets. The change that the coupling makes in r²SCAN would leave a gap of 1.16 eV, but what it does to this partly filled shell there needn't hold in HSE06.", "The remaining notes are on the crystal's structure and ground state.", "The crystal's relaxation began in space group P-1 with 10 atoms in the primitive cell, and ended within 0.03 Å of the higher symmetry of space group I4/m."]}, "run_times": {"this_property": ["HSE06 single point with band energies (20 atoms, 24 k-points, bands at 7 k-points, spin-polarised): 80 s on 16 vCPUs (Intel Xeon)."]}}